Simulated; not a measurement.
{"formula": "HfZrPt4Al2", "space_group": "P-6m2", "property": "orbital make-up of the electronic states", "method": {"name": "r²SCAN, with Löwdin's projections of the states", "program": "our DFT code", "known_error": "In our tests on 61 crystals, our DFT code and VASP agreed within 0.05 eV on a centre and 1 point on a share nine times in ten, but another choice of orbitals often changes a share by 10 to 60% of itself, and typically moves a centre by 0.1 eV, or by 0.3 for an early metal's d and 0.7 for a metal's p."}, "notes": ["Our DFT code projects the states on free atoms' orbitals, made orthogonal by Löwdin's method, and our own script averages over energy, so counts and shares are approximate.", "A shell's centre is the mean energy of the middle 80% of its filled states, over all its element's atoms, and its marks are the means around their 10% and 90% points. Its count includes its share of the bonds, so a formally empty shell has one too.", "Energies are from the Fermi level, and states are counted down to −12 eV, or −17 for Hf 5d, Zr 4d and Al 3p. A shell may have gaps between its marks, so its centre is a mean and needn't be a level. Weight in a distant band can pull a mark far out, and the centre too.", "Densities of states are of both spins, and are converged to about 5%, except beside narrow peaks and in dips. Those at the Fermi level are averaged over about 0.1 eV, so beside a steep edge they take in its tail.", "The rest of the states lies in shells that aren't named, such as most elements' outer s, or in no orbital, as between the atoms. Most metals' empty p shells aren't projected on, so their neighbours' counts and shares take in part of that weight.", "These states are calculated without spin–orbit coupling, which would split Hf 5d and Pt 5d."], "values": {"filled_shells": {"Hf 5d": {"electrons_per_atom": 2.8, "centre_eV": -3.01, "lower_mark_eV": -6.3, "upper_mark_eV": -0.4}, "Zr 4d": {"electrons_per_atom": 2.9, "centre_eV": -2.78, "lower_mark_eV": -6.1, "upper_mark_eV": -0.4}, "Pt 5d": {"electrons_per_atom": 8.9, "centre_eV": -3.97, "lower_mark_eV": -5.8, "upper_mark_eV": -2.0}, "Al 3p": {"electrons_per_atom": 2.4, "centre_eV": -3.56, "lower_mark_eV": -6.9, "upper_mark_eV": -0.3}}, "states_at_the_fermi_level_per_eV_per_atom": 0.48, "mean_states_per_eV_per_atom_in_ranges_from_the_fermi_level": {"−1.5 to 0 eV": 0.48, "−0.3 to 0 eV": 0.61, "0 to 0.3 eV": 0.3, "0 to 1.5 eV": 0.35}, "shares_at_the_fermi_level_percent": {"Al 3p": 29, "Zr 4d": 19, "Hf 5d": 18, "Pt 5d": 18, "the rest": 16}, "states_at_the_fermi_level_per_eV_per_atom_of_its_element": {"Hf 5d": 0.7, "Zr 4d": 0.74, "Pt 5d": 0.17, "Al 3p": 0.55}}, "structure": {"cell": {"a": 4.264, "c": 8.659}, "sites": [["Hf", "1a", 0, 0, 0], ["Zr", "1d", "1/3", "2/3", 0.5], ["Pt", "2g", 0, 0, 0.3361], ["Pt", "2h", "1/3", "2/3", 0.1616], ["Al", "2i", "2/3", "1/3", 0.2494]], "relaxed_in": "r²SCAN", "starting_structure": "a calculated one from the Open Quantum Materials Database"}, "ground_state": {"method": "r²SCAN", "program": "our DFT code", "energy_above_hull_meV_per_atom": 0, "magnetic_order": "none"}, "notes_on_the_results": {"notes": ["Within 1.5 eV of the Fermi level the density of states, per eV and atom and averaged over about 0.1 eV, is highest (0.82) at +1.30 eV. Within 1.5 eV of the Fermi level it is lowest (0.13) at +0.85 eV."]}, "run_times": {"this_property": ["Our DFT code, r²SCAN single point with density of states (8 atoms, 400 k-points, 2,592-point k-mesh for the density of states): 87 s on 4 vCPUs (AMD EPYC)."]}}